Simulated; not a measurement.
{"formula": "Eu3B8O16", "space_group": "P-1", "property": "magnetic ground state among collinear orders", "method": {"name": "r²SCAN", "program": "dft", "known_error": "On compounds whose moments are Eu's in our tests, it told rightly whether a magnet has a net moment or is an antiferromagnet in 40 of 65, gave a net moment to 25 of the 51 antiferromagnets, and gave moments to all 6 that have no magnetic order. Its competing phases and elements may have used any of our builds. Put on one zero, their energies agreed within 0.13 meV per atom in nine of ten, but about one magnetic run in fifty ended in another state."}, "notes": ["The moments are spins alone, and a site's is that within a sphere whose radius is about 0.4 of its atom's shortest bond.", "A label such as Eu1 counts that element's sites, in the structure's order.", "The polarisation is averaged over about 0.1 eV.", "r²SCAN can make the volume of a compound of divalent Eu 5% too small. It also binds trivalent Eu too weakly, by about 0.6 eV for each Eu atom beyond its usual error, in our test against measurement.", "r²SCAN can choose the wrong magnetic order in a metal."], "caution": "Some of these results are doubtful; see the notes after them.", "values": {"magnetic_order": "ferromagnetic", "kind_of_order_is_decided_in_this_method": false, "net_moment_μB_per_formula_unit": 19.0, "magnetisation_T": 0.88, "site_moments_μB": {"Eu1": 6.21, "Eu2": 6.24}, "spin_polarisation_at_fermi_level_percent": 100, "whole_band_gap_of_the_insulating_spin_eV": 6.03, "list_of_orders": [{"order": "parallel spins", "energy_meV_per_magnetic_atom": 0}, {"order": "spins opposed in none of the Eu1–Eu2 pairs at 3.94 Å, all of the Eu2–Eu2 pairs at 4.21 Å and none of the Eu1–Eu1 pairs at 4.72 Å", "energy_meV_per_magnetic_atom": 1.1}, {"order": "spins opposed in all of the Eu1–Eu2 pairs at 3.94 Å, all of the Eu2–Eu2 pairs at 4.21 Å and none of the Eu1–Eu1 pairs at 4.72 Å", "energy_meV_per_magnetic_atom": 1.2}]}, "structure": {"cell": {"a": 4.72, "b": 7.078, "c": 7.92, "alpha": 76.46, "beta": 77.94, "gamma": 87.11}, "sites": [["Eu", "1a", 0, 0, 0], ["Eu", "2i", 0.0995, 0.5982, 0.7219], ["B", "2i", 0.2831, 0.7405, 0.3174], ["B", "2i", 0.2797, 0.1843, 0.5534], ["B", "2i", 0.4611, 0.3192, 0.9618], ["B", "2i", 0.4705, 0.0807, 0.2577], ["O", "2i", 0.0257, 0.307, 0.6098], ["O", "2i", 0.17, 0.322, 0.988], ["O", "2i", 0.264, 0.1707, 0.3748], ["O", "2i", 0.2685, -0.0025, 0.6816], ["O", "2i", 0.3377, 0.9321, 0.1962], ["O", "2i", 0.3773, 0.5912, 0.2035], ["O", "2i", 0.3951, 0.7668, 0.9053], ["O", "2i", 0.448, 0.7134, 0.4555]], "relaxed_in": "r²SCAN", "starting_structure": "a guess, made by putting other elements into another crystal's structure, and relaxing or resizing it with learned potentials"}, "ground_state": {"method": "r²SCAN", "program": "dft", "energy_above_hull_meV_per_atom": 0}, "notes_on_the_results": {"notes": ["By their coarse meshes of k-points, the list's energies can be several meV off.", "Its Eu has a moment of about 6 μB, which marks it as trivalent, or nearly so. The real trivalent ion has no moment in its ground state, since its orbital moment, which is left out here, cancels its spin. r²SCAN also puts its one empty majority-spin 4f level at or just above the Fermi level, which closes any real gap or makes it far too narrow.", "The magnetic order is undecided, since the lowest states are too close to rank with confidence. One of them has opposed spins and no net moment, and the values are for another.", "This is the lowest state found from 17 collinear starts. The list's distances and energies, per Eu, are from rougher runs with fewer k-points, on the structure relaxed from parallel spins. With the full k-points, and relaxed only where that promised a gain, the best other state lies 1.1 meV per Eu higher. The list leaves out further states, from +1.3 up.", "The ground state's Fermi level lies less than 0.1 eV above a gap of about 0.5 eV, with 1 electron between them for every 27 atoms, and less than 0.1 eV below a gap of about 4.2 eV, with 2 holes between them for every 27 atoms. It is a half-metal, with its gap in the minority spin. r²SCAN puts europium's filled 4f states too high, which often closes a gap, and then makes its magnetic order and spin polarisation unreliable. In that functional the crystal's electrons nearly fill whole bands, so the real one may well be a semiconductor."]}}